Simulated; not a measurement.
{"formula": "K2Co(C2O4)2·6H2O", "space_group": "P2_1/c", "property": "Bader charges", "method": {"name": "r²SCAN+U+rVV10 (U = 2.3 eV on Co), with Bader's analysis of the density", "program": "our DFT code", "known_error": "In our tests on over 100 crystals, our DFT code's and VASP's mean charges of an element differed by 0.01 e in the median, and by about 0.3 e at most, in perchlorates, where our DFT code's match a calculation with all the electrons."}, "notes": ["A Bader charge is not an oxidation state: in a salt it's usually smaller, and in an alloy it also counts how the atoms share the space.", "Our own script averages the atoms' charges, and gives any maximum of the density on a bond between two like atoms of a non-metal or metalloid to those atoms.", "The remaining notes are on the crystal's structure and ground state.", "In our tests on oxides, the gap in r²SCAN with a U missed measured ones by 0.5 eV on average, and was about as often too wide as too narrow.", "r²SCAN+U+rVV10 can choose the wrong magnetic order, or give one to a crystal that really has none."], "caution": "The crystal's structure or ground state is in some doubt; see the notes after the results.", "structure": {"cell": {"a": 8.613, "b": 6.666, "c": 13.172, "beta": 119.54}, "sites": [["K", "4e", 0.3141, 0.1598, 0.3769], ["Co", "2a", 0, 0, 0], ["H", "4e", 0.0665, 0.5074, 0.2719], ["H", "4e", 0.0605, 0.5706, 0.156], ["H", "4e", 0.2234, 0.2132, 0.618], ["H", "4e", 0.3307, 0.0866, 0.1487], ["H", "4e", 0.4083, 0.4981, 0.2362], ["H", "4e", 0.4224, 0.5862, 0.3519], ["C", "4e", 0.2315, 0.6689, 0.0435], ["C", "4e", 0.2568, 0.6952, 0.4571], ["O", "4e", 0.0077, 0.0211, 0.6885], ["O", "4e", 0.1191, 0.7289, 0.072], ["O", "4e", 0.1653, 0.5352, 0.4262], ["O", "4e", 0.2178, 0.147, 0.1379], ["O", "4e", 0.3234, 0.5131, 0.0805], ["O", "4e", 0.365, 0.7493, 0.4258], ["O", "4e", 0.4745, 0.0136, 0.8213]], "relaxed_in": "r²SCAN+U+rVV10 (U = 2.3 eV on Co)", "starting_structure": "a calculated one from the Materials Project"}, "values": {"mean_charges_e": {"K": 0.89, "Co": 1.46, "H": 0.62, "C": 1.75, "O": -1.27}, "mean_basin_volumes_Å3": {"K": 19.7, "Co": 9.5, "H": 1.8, "C": 4.4, "O": 16.9}}, "ground_state": {"method": "r²SCAN+U+rVV10", "program": "our DFT code", "energy_above_hull_meV_per_atom": 39, "magnetic_order": "ferromagnetic", "kind_of_order_is_decided_in_this_method": false}, "notes_on_the_results": {"notes": ["The remaining notes are on the crystal's structure and ground state.", "The magnetic order is undecided, since the lowest states are too close to rank with confidence."]}, "run_times": {"this_property": ["Our DFT code, r²SCAN+U+rVV10 single point with Bader charges (66 atoms, 72 k-points, spin-polarised): 2.9 min on 16 vCPUs (AMD EPYC)."]}}